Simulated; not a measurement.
{"formula": "BaAgMnCl6", "space_group": "P-31c", "property": "orbital make-up of the electronic states", "method": {"name": "r²SCAN+U+rVV10 (U = 1.7 eV on Mn), with Löwdin's projections of the states", "program": "our DFT code", "known_error": "In our tests on eleven compounds of Cr to Ni, VASP's U, which acts on other orbitals than our DFT code's, gave the d states 1 to 9 points more of the valence edge, in one made the lowest empty state another band's, and moved the d states' centre up by up to 0.4 eV and the anion's p down by up to 0.6 in the five where those were compared, while another choice of orbitals often changes a share by 10 to 60% of itself."}, "notes": ["Our DFT code projects the states on free atoms' orbitals, made orthogonal by Löwdin's method, and our own script averages over energy, so counts and shares are approximate.", "A shell's centre is the mean energy of the middle 80% of its filled states, over all its element's atoms, and its marks are the means around their 10% and 90% points. Its count includes its share of the bonds, so a formally empty shell has one too.", "Energies are from the Fermi level, and states are counted down to −12 eV, or −17 for Ba 5p and Cl 3p. A shell may have gaps between its marks, so its centre is a mean and needn't be a level. Weight in a distant band can pull a mark far out, and the centre too.", "The U lowers the filled states of the shell that it acts on and raises the empty ones, so these figures depend on its size.", "Densities of states are of both spins, and are converged to about 5%, except beside narrow peaks and in dips. Those at the Fermi level are averaged over about 0.1 eV, so beside a steep edge they take in its tail.", "The rest of the states lies in shells that aren't named, such as most elements' outer s, or in no orbital, as between the atoms. Most metals' empty p shells aren't projected on, so their neighbours' counts and shares take in part of that weight.", "The empty d shell of Ba is projected on for the shares, and not for the counts.", "The d shell of Ba is wide enough to take in part of the neighbours' states, so its weight at the Fermi level can be too high.", "These states are calculated without spin–orbit coupling, which would split Ba 5p.", "The remaining notes are on the crystal's structure and ground state.", "r²SCAN+U+rVV10 can choose the wrong magnetic order, or give one to a crystal that really has none."], "caution": "The crystal's structure or ground state is in some doubt; see the notes after the results.", "values": {"filled_shells": {"Ag 4d": {"electrons_per_atom": 9.7, "centre_eV": -2.59, "lower_mark_eV": -4.1, "upper_mark_eV": -0.9}, "Ba 5p": {"electrons_per_atom": 6.0, "centre_eV": -11.61, "lower_mark_eV": -12.0, "upper_mark_eV": -11.5}, "Mn 3d": {"electrons_per_atom": 5.1, "centre_eV": -3.67, "lower_mark_eV": -4.7, "upper_mark_eV": -1.4}, "Cl 3p": {"electrons_per_atom": 5.6, "centre_eV": -2.42, "lower_mark_eV": -4.3, "upper_mark_eV": -1.0}}, "states_at_the_fermi_level_per_eV_per_atom": 0.21, "mean_states_per_eV_per_atom_in_ranges_from_the_fermi_level": {"−1.5 to 0 eV": 0.82, "−0.3 to 0 eV": 0.19, "0 to 0.3 eV": 0.23, "0 to 1.5 eV": 0.074}, "shares_at_the_fermi_level_percent": {"Cl 3p": 59, "Ag 4d": 19, "Mn 3d": 18, "Ba 5d": 1, "the rest": 3}, "states_at_the_fermi_level_per_eV_per_atom_of_its_element": {"Ag 4d": 0.37, "Ba 5d": 0.015, "Mn 3d": 0.35, "Cl 3p": 0.19}}, "structure": {"cell": {"a": 6.944, "c": 11.073}, "sites": [["Ag", "2b", 0, 0, 0], ["Ba", "2c", "1/3", "2/3", 0.25], ["Mn", "2d", "2/3", "1/3", 0.25], ["Cl", "12i", 0.0691, 0.3637, 0.619]], "relaxed_in": "r²SCAN+U+rVV10 (U = 1.7 eV on Mn)", "starting_structure": "a calculated one from the Alexandria database"}, "ground_state": {"method": "r²SCAN+U+rVV10", "program": "our DFT code", "energy_above_hull_meV_per_atom": 90, "magnetic_order": "ferromagnetic"}, "notes_on_the_results": {"notes": ["Within 1.5 eV of the Fermi level the density of states, per eV and atom and averaged over about 0.1 eV, is highest (1.35) at −1.30 eV. Within 1.5 eV of the Fermi level it is lowest (0.000) at the upper end of that range.", "The remaining notes are on the crystal's structure and ground state.", "The Mn ions lie on a symmetry axis and, by a rough count from the net moment, may have their d level partly filled, and no run started from a Jahn–Teller distortion that alternates from ion to ion. So r²SCAN+U+rVV10 could have missed a gap that needs such a distortion, or an order of the orbitals or charges.", "The electrons with a U may settle in several states, and this is the lowest that a search found in this cell.", "The crystal comes out as a metal with its U, which suits insulators: a U favours moments, and an order of charges or orbitals that would open a gap can be missed."]}, "run_times": {"this_property": ["Our DFT code, r²SCAN+U+rVV10 single point with density of states, 2 runs (18 atoms, 144 k-points, 726-point k-mesh for the density of states, spin-polarised): 48 s to 1.9 min each on 16 vCPUs.", "Of these, the runs added for the analysis of the shells (methods run: r²SCAN+U+rVV10) used 30 vCPU-minutes.", "Of these, the runs added for the analysis of the Fermi level (methods run: r²SCAN+U+rVV10) used 13 vCPU-minutes.", "A calculation may also rest on runs that weren't added for it."]}}